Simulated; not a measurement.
{"formula": "Ba5Al3F19", "space_group": "I4/m", "property": "thermal expansion", "method": {"name": "harmonic phonons by finite displacements in r²SCAN", "program": "Our DFT code for the forces and phonopy 4.13 for the interpolation, with our own scripts for the force constants and sums", "known_error": "In our tests of r²SCAN, 11 of 136 crystals with a measured structure had an imaginary mode, and in 7 crystals whose lowest mode was at 20i to 73i cm⁻¹, VASP's lay within 9 cm⁻¹ of it."}, "notes": ["Wavevectors q are in the reciprocal axes of the conventional cell.", "The remaining notes are on the crystal's structure and ground state.", "The gap of a halide in r²SCAN is typically 25 to 35% too narrow, by our tests."], "structure": {"cell": {"a": 14.568, "c": 7.481}, "sites": [["Ba", "4d", 0, 0.5, 0.25], ["Ba", "8h", 0.0542, 0.2138, 0], ["Ba", "8h", 0.26, 0.4136, 0], ["Al", "4e", 0, 0, 0.2533], ["Al", "8h", 0.1775, 0.6579, 0], ["F", "2a", 0, 0, 0], ["F", "2b", 0, 0, 0.5], ["F", "8h", 0.0754, 0.3833, 0], ["F", "8h", 0.1232, 0.5471, 0], ["F", "8h", 0.233, 0.2339, 0], ["F", "16i", 0.0497, 0.8884, 0.2413], ["F", "16i", 0.0949, 0.6956, 0.1688], ["F", "16i", 0.114, 0.2432, 0.3338]], "relaxed_in": "r²SCAN", "starting_structure": "a calculated one from the Materials Project"}, "values": {"mean_linear_expansion_at_300_K_1e-6_per_K": null}, "ground_state": {"method": "r²SCAN", "program": "our DFT code", "energy_above_hull_meV_per_atom": 13, "magnetic_order": "none"}, "notes_on_the_results": {"notes": ["No expansion was calculated, since the quasi-harmonic approximation needs every phonon to be real.", "There are imaginary modes at 4 of the 4 wavevectors that were calculated. The lowest calculated mode is 45i cm⁻¹ at q = (1/2, 1/2, 0). It has 71% of its kinetic energy on F and 29% on Ba. F moves furthest. So the crystal would distort at 0 K, unless zero-point motion prevents it. Heat can make such a structure stable, which harmonic phonons can't show."]}, "run_times": {"this_property": ["Our DFT code, r²SCAN single point, 206 runs: from 18 s (54 atoms, 24 k-points) to 2.2 min (108 atoms, 12 k-points) on 16 vCPUs, summing to 2.5 h.", "Our DFT code, r²SCAN DFPT permittivity and Born charges with their ground state (54 atoms, 3×3×3 k-mesh, further k-points of its own for the field's response): 34 s on 16 vCPUs (AMD EPYC).", "phonopy, phonon spectrum and thermal properties from given force constants (54 atoms): 37 s on 4 vCPUs (AMD EPYC).", "phonopy, phonon density of states from given force constants (54 atoms): 13 s on 4 vCPUs (AMD EPYC).", "Together these used 41 vCPU-hours."]}}